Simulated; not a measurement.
{"formula": "LiEuBr4", "space_group": "I4_1/a", "property": "electric field gradients and quadrupole couplings", "method": {"name": "r²SCAN+rVV10", "program": "dft", "known_error": "In our tests on 74 crystals, none a known magnet or with a U, 83 quadrupole couplings lay typically 10% from the measured ones, but small ones can be far off, and in four salts with nearly degenerate d orbitals Fe's Mössbauer splittings were mostly 1.6 to 3 times too large."}, "notes": ["The gradients are for atoms at rest. Vzz is the tensor's principal value of largest size. A coupling is the size of eQVzz/h, for the isotope's tabulated quadrupole moment Q (Stone, IAEA, INDC(NDS)-0833, 2021).", "Spin–orbit coupling is left out, which can move the gradients at and beside Eu. In our tests it moved some heavy elements' by next to nothing, and Bi's in Bi₂Se₃ by over half.", "The gradients are those of the magnetic state, whose order, uneven filling of the orbitals or slight distortion can give a site a gradient or an asymmetry that the structure's symmetry forbids. Where it makes a site's atoms differ, the largest is given. An NQR line leaves out the hyperfine field of that order, which would split it.", "The remaining notes are on the crystal's structure and ground state.", "r²SCAN can make the volume of a compound of divalent Eu 5% too small. It also binds trivalent Eu too weakly, by about 0.6 eV for each Eu atom beyond its usual error, in our test against measurement."], "caution": "Some of these results are doubtful; see the notes after them.", "structure": {"origin_choice": 2, "cell": {"a": 6.918, "c": 13.931}, "sites": [["Li", "4a", 0, 0.25, 0.125], ["Eu", "4b", 0, 0.25, 0.625], ["Br", "16f", 0.1717, 0.024, 0.7916]], "relaxed_in": "r²SCAN+rVV10", "starting_structure": "a calculated one, made by putting other elements into a structure from the Materials Project or the Crystallography Open Database and relaxing it with the learned potential PET-OMat"}, "values": {"sites": {"Li": {"Vzz_1e21_V_per_m2": 0.07, "asymmetry": 0.0, "isotope": "7Li", "quadrupole_coupling_size_MHz": 0.064, "highest_NQR_line_MHz": 0.032}, "Eu": {"Vzz_1e21_V_per_m2": null}, "Br": {"Vzz_1e21_V_per_m2": -9.75, "asymmetry": 0.63, "Vzz_axis": "at 84° to its shortest bond (to Li)", "isotope": "79Br", "quadrupole_coupling_size_MHz": 72.8, "highest_NQR_line_MHz": 38.7}}}, "ground_state": {"method": "r²SCAN+rVV10", "program": "dft", "energy_above_hull_meV_per_atom": 32, "magnetic_order": "ferromagnetic"}, "notes_on_the_results": {"notes": ["In 10²¹ V/m², Vzz comes out as −1.6 (asymmetry 0.00) at Eu. That isn't given as a value, since the f shell isn't half full, and this calculation can't be relied on for which of its orbitals are filled.", "By Löwdin's projections, Br's p orbital along the axis of Vzz holds 1.86 electrons, and the two across it 1.78 each on average. These counts move charge from anions to cations, so they compare only between sites with like neighbours, and to about 0.03 electron. In our tests an imbalance of under 0.2 electron followed the gradient poorly.", "At Li, a coarser mesh of k-points may change the gradient by up to a quarter, or by 0.04 × 10²¹ V/m² where it is small.", "The remaining notes are on the crystal's structure and ground state.", "Its Eu has a moment of about 6 μB, which marks it as trivalent, or nearly so. The real trivalent ion has no moment in its ground state, since its orbital moment, which is left out here, cancels its spin. r²SCAN+rVV10 also puts its one empty majority-spin 4f level at or just above the Fermi level, which closes any real gap or makes it far too narrow.", "r²SCAN puts europium's filled 4f states too high, which often closes a gap, and then makes its magnetic order unreliable. In that functional the crystal's electrons nearly fill whole bands, so the real one may well be a semiconductor.", "r²SCAN+rVV10 can choose the wrong magnetic order in a metal."]}, "run_times": {"this_property": ["r²SCAN+rVV10 single point with electric field gradients, 2 runs (12 atoms, spin-polarised): 60 s (245 k-points) and 80 s (600 k-points) on 16 vCPUs (Intel Xeon).", "r²SCAN+rVV10 single point (12 atoms, 245 k-points, spin-polarised): 79 s on 16 vCPUs (Intel Xeon).", "Together these used 58 vCPU-minutes."]}}